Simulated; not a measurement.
{"formula": "TiAl3", "space_group": "I4/mmm", "property": "a structure, formation energy and energy above competing phases from up to four learned potentials", "method": {"name": "a look by learned potentials, starting from the crystal as relaxed in r²SCAN", "program": "UPET 0.3.1; MACE 0.3.16; ASE 3.30", "run_in": "the learned potential PET-MAD", "as_run": ["Learned potentials relaxed the crystal again, with its symmetry kept, so the structure and all values here come from their relaxations and not from DFT's. They give no moments and no gap. This is PET-MAD's structure."], "in_general": "Up to four learned potentials, and not DFT, relax the crystal, its elements and its likeliest competing phases: PET-MAD 1.6 and PET-OMATPES, which learned r²SCAN, and PET-OMat and MACE-MPA-0, which learned PBE. The first that suits it gives the values. None has dispersion or tells magnetic orders apart. For nine in ten dense, nonmagnetic crystals, volume was within 1% of r²SCAN's, and energy above competing phases within 25 meV per atom. ASE relaxes each structure, and our own scripts compare their energies. A gas is taken as a solid, with a fixed correction to r²SCAN's gas in the potentials that learned that functional."}, "notes": ["potential | learned from | space group | volume (Å³ per atom) | formation energy (eV per atom) | height above the lowest mixture (meV per atom) | height above the formula's lowest other listed structure (meV per atom)", "Fixed settings of the potentials' relaxations of a crystal and its competing phases, unless a run says otherwise: BFGS moves the atoms and the cell together, in steps of up to 0.15 Å, until the forces are under 0.003 eV/Å or ten energies in a row lie within 0.04 meV per atom. It stops after 300 steps, or fewer in a cell of over 20 atoms, and has then settled only if its energy moved by under 2 meV per atom in the last fifth of those steps."], "structure": {"cell": {"a": 3.824, "c": 8.562}, "sites": [["Ti", "2a", 0, 0, 0], ["Al", "2b", 0, 0, 0.5], ["Al", "4d", 0, 0.5, 0.25]], "relaxed_in": "r²SCAN", "starting_structure": "a calculated one from the Materials Project"}, "values": {"volume_in_a_learned_potential_at_its_own_relaxed_structure_in_Å³_per_atom": 15.64, "formation_energy_in_a_learned_potential_at_its_own_relaxed_structures_in_eV_per_atom": -0.441, "energy_above_competing_phases_in_a_learned_potential_at_its_own_relaxed_structures_in_meV_per_atom": -66}, "notes_on_the_results": {"notes": ["Learned potentials relaxed the crystal again, with its symmetry kept, so the structure and all values here come from their relaxations and not from DFT's. They give no moments and no gap. This is PET-MAD's structure.", "Relaxed TiAl₃: space group I4/mmm, 4 atoms in the primitive cell, 15.64 Å³ per atom, 3.42 g/cm³", "{\"group\": \"I4/mmm\", \"cell\": {\"a\": 3.827, \"c\": 8.545}, \"sites\": [[\"Ti\", \"2a\", 0, 0, 0], [\"Al\", \"2b\", 0, 0, 0.5], [\"Al\", \"4d\", 0, 0.5, 0.25]]}", "Neighbours: Ti has 12 Al (4 at 2.71 and 8 at 2.87 Å) [cuboctahedron]. Al1 has 4 Ti at 2.71 Å and 8 Al at 2.87 Å [cuboctahedron]. Al2 has 8 Al (4 at 2.71 and 4 at 2.87 Å) and 4 Ti at 2.87 Å [cuboctahedron]. The shortest Ti–Ti distance is 3.83 Å.", "PET-MAD | r²SCAN | I4/mmm | 15.64 | −0.441 | −66 | −9", "PET-OMATPES | r²SCAN | I4/mmm | 15.65 | −0.431 | −56 | 4", "PET-OMat | PBE | I4/mmm | 15.84 | −0.395 | −50 | −3", "MACE-MPA-0 | PBE | I4/mmm | 15.57 | −0.405 | −54 | −11", "Each potential's energies are on its own scale. It relaxed the elements too, and the listed phases that were likeliest to compete: 5 compounds of other formulas and 2 other structures of this formula. In PET-MAD the energy above these competing phases is −66 meV per atom, which is the height above the mixture.", "In PET-MAD, PET-OMATPES and PET-OMat, the lowest mixture is 83% Ti₃Al₇ (from Alexandria, space group C2/m) and 17% elemental Al (space group Fm-3m), by atoms. In MACE-MPA-0, it is 71% Ti₃Al₇ (from Alexandria, space group C2/m) and 29% TiAl₇ (from Alexandria, space group Fm-3m), by atoms. In each potential, the formula's lowest other listed structure is TiAl₃ (space group I4/mmm).", "Relaxing the crystal took 2 steps in PET-MAD, 2 steps in PET-OMATPES (from PET-MAD's result), 2 steps in PET-OMat and 4 steps in MACE-MPA-0."]}, "run_times": {"this_calculation": ["The learned potentials MACE-MPA-0, PET-MAD, PET-OMat and PET-OMATPES, relaxation in each, 12 runs: from 16 s (1 atom) to 48 s (16 atoms) on 4 vCPUs, summing to 7.3 min."]}}